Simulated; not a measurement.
{"series": "HCl splitting across Zr–O in amorphous films", "what_changes": "the film", "about": "These values are gathered from the members' own records, and the series may have further members that aren't given here. A pair of members is compared in the methods that have both. The methods disagree on it if two put it in opposite orders, each by more than any stated margin, and it's otherwise too close to tell if one is within that margin. Signs are counted likewise. A percentage is null where the mean size is within the margin. Agreement between methods doesn't show that they're right.", "quantities": [{"quantity": "the lowest energy of reaction, in eV", "methods_and_checks": ["Plane-wave PAW DFT in VASP 6.6.1, at Γ, in periodic amorphous cells with no surface, which a learned potential quenched or annealed and DFT relaxed. The learned potential PET-MAD searched the bonds, and r²SCAN+rVV10 repeated a few. The other methods are single points at its structures. A molecule H–Y splits across a bond M–X, to give M–Y and X–H. It reacts, with no second one to help it, and energies have no zero-point term. A top is a path's highest saddle, and its barrier counts from the lowest minimum found before it, inside the film. A lowest value is among the few bonds that DFT repeated, and a typical one is a mean over about three near the potential's median. Energies over the free gas include the strain of making room in a cell of fixed volume, which a surface would spare, and which can outweigh the bonds' own energies in a dense film or for a large molecule. At a metal, Y usually ends among several cations, of which M is only one and needn't be the nearest, so a film's different bonds can give much the same products. In a silicate X may have no second Si, so that the reaction there cuts no bridge between two Si. These reactions missed our thin check against measurements: the lowest energies of reaction were about 1.1 eV (530%) too low, the measured ones lay between our lowest and typical ones, and one of three orders was wrong. In small molecules all four functionals put such tops about 0.2 eV (15%) under CCSD(T)'s, so their agreement doesn't bound the error. A typical value is also unsure by about 0.2 eV (11 to 27%), from the choice of bonds. In films with a metal, a harder search moved values by up to 0.4 eV (about half their size), and a large molecule's typical ones by far more."], "members": [{"member": "amorphous ZrO₂", "note": "With the gas taken from the path's start, the film relaxes to a form 1.09 eV over its first, so energies over the bare film may be too high by as much.", "r²SCAN+rVV10": -0.75, "r²SCAN": -0.3, "rev-vdW-DF2": -0.59, "PBE0-D3(BJ)": -0.58}, {"member": "amorphous Zr₂Al₂O₇", "note": "M and X stay bonded.", "r²SCAN+rVV10": -0.32, "r²SCAN": 0.07, "rev-vdW-DF2": 0.01, "PBE0-D3(BJ)": -0.53}], "agreement": {"margin": 0.1, "all methods": {"on_each_member's_sign": {"agree": 1, "disagree": 0, "too_close_to_tell": 1}, "on_each_pair's_order": {"agree": 0, "disagree": 0, "too_close_to_tell": 1}}, "r²SCAN against r²SCAN+rVV10": {"on_each_member's_sign": {"agree": 1, "disagree": 0, "too_close_to_tell": 1}, "on_each_pair's_order": {"agree": 1, "disagree": 0}, "mean_difference": 0.42, "mean_absolute_difference_as_percent_of_the_mean_size": 78.5, "mean_absolute_difference_in_changes_between_members_as_percent_of_their_mean_size": 14.0}, "rev-vdW-DF2 against r²SCAN+rVV10": {"on_each_member's_sign": {"agree": 1, "disagree": 0, "too_close_to_tell": 1}, "on_each_pair's_order": {"agree": 1, "disagree": 0}, "mean_difference": 0.245, "mean_absolute_difference_as_percent_of_the_mean_size": 45.8, "mean_absolute_difference_in_changes_between_members_as_percent_of_their_mean_size": 39.5}, "PBE0-D3(BJ) against r²SCAN+rVV10": {"on_each_member's_sign": {"agree": 2, "disagree": 0}, "on_each_pair's_order": {"agree": 0, "disagree": 0, "too_close_to_tell": 1}, "mean_difference": -0.02, "mean_absolute_difference_as_percent_of_the_mean_size": 35.5, "mean_absolute_difference_in_changes_between_members_as_percent_of_their_mean_size": 88.4}}}, {"quantity": "a typical energy of reaction, in eV", "methods_and_checks": ["Plane-wave PAW DFT in VASP 6.6.1, at Γ, in periodic amorphous cells with no surface, which a learned potential quenched or annealed and DFT relaxed. The learned potential PET-MAD searched the bonds, and r²SCAN+rVV10 repeated a few. The other methods are single points at its structures. A molecule H–Y splits across a bond M–X, to give M–Y and X–H. It reacts, with no second one to help it, and energies have no zero-point term. A top is a path's highest saddle, and its barrier counts from the lowest minimum found before it, inside the film. A lowest value is among the few bonds that DFT repeated, and a typical one is a mean over about three near the potential's median. Energies over the free gas include the strain of making room in a cell of fixed volume, which a surface would spare, and which can outweigh the bonds' own energies in a dense film or for a large molecule. At a metal, Y usually ends among several cations, of which M is only one and needn't be the nearest, so a film's different bonds can give much the same products. In a silicate X may have no second Si, so that the reaction there cuts no bridge between two Si. These reactions missed our thin check against measurements: the lowest energies of reaction were about 1.1 eV (530%) too low, the measured ones lay between our lowest and typical ones, and one of three orders was wrong. In small molecules all four functionals put such tops about 0.2 eV (15%) under CCSD(T)'s, so their agreement doesn't bound the error. A typical value is also unsure by about 0.2 eV (11 to 27%), from the choice of bonds. In films with a metal, a harder search moved values by up to 0.4 eV (about half their size), and a large molecule's typical ones by far more."], "members": [{"member": "amorphous ZrO₂", "note": "It's over 3 bonds. The potential found a path of this reaction's own at only 13 of 24 random bonds. M and X stay bonded at 3 of them. A doubt at one of them: With the gas taken from the path's start, the film relaxes to a form 1.30 eV over its first, so energies over the bare film may be too high by as much.", "r²SCAN+rVV10": 1.04, "r²SCAN": 1.45, "rev-vdW-DF2": 1.2, "PBE0-D3(BJ)": 0.86}, {"member": "amorphous Zr₂Al₂O₇", "note": "It's over 3 bonds. The potential found a path of this reaction's own at only 12 of 24 random bonds. M and X stay bonded at 3 of them. A doubt at one of them: With the gas taken from the path's start, the film relaxes to a form 0.40 eV over its first, so energies over the bare film may be too high by as much.", "r²SCAN+rVV10": 2.03, "r²SCAN": 2.42, "rev-vdW-DF2": 2.22, "PBE0-D3(BJ)": 1.8}], "agreement": {"margin": 0.1, "all methods": {"on_each_member's_sign": {"agree": 2, "disagree": 0}, "on_each_pair's_order": {"agree": 1, "disagree": 0}}, "r²SCAN against r²SCAN+rVV10": {"on_each_member's_sign": {"agree": 2, "disagree": 0}, "on_each_pair's_order": {"agree": 1, "disagree": 0}, "mean_difference": 0.4, "mean_absolute_difference_as_percent_of_the_mean_size": 26.1, "mean_absolute_difference_in_changes_between_members_as_percent_of_their_mean_size": 2.0}, "rev-vdW-DF2 against r²SCAN+rVV10": {"on_each_member's_sign": {"agree": 2, "disagree": 0}, "on_each_pair's_order": {"agree": 1, "disagree": 0}, "mean_difference": 0.175, "mean_absolute_difference_as_percent_of_the_mean_size": 11.4, "mean_absolute_difference_in_changes_between_members_as_percent_of_their_mean_size": 3.0}, "PBE0-D3(BJ) against r²SCAN+rVV10": {"on_each_member's_sign": {"agree": 2, "disagree": 0}, "on_each_pair's_order": {"agree": 1, "disagree": 0}, "mean_difference": -0.205, "mean_absolute_difference_as_percent_of_the_mean_size": 13.4, "mean_absolute_difference_in_changes_between_members_as_percent_of_their_mean_size": 5.1}}}]}